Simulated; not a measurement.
{"material": "Al(111) on Mo₂N(001) (anti-anatase structure)", "family": "metal films on ceramics with which they would react", "design": {"metal": "Al(111)", "substrate": "Mo2N(001)"}, "interface": "Al(111) on Mo₂N(001) (anti-anatase structure)", "metal_structure": "fcc", "model": "A clean film on a clean face, at 0 K. It is strained to a common cell with at least six of its atoms to a layer, and never to a smaller one or a multiple of that, even where the two lattices match, so it usually meets the face at many different sites. The work of adhesion is the work to part them, or twice the metal's surface energy if that is less. The contact angle follows from it by the Young–Dupré equation.", "method": "r²SCAN+rVV10 with PAW at 450 eV, in the DFT code. The learned potential PET-MAD searched for the face's reconstruction and the film's placing, and DFT relaxed the lowest that it found, with the ceramic's lower half held and the film's outer layers rigid. There is no dipole correction. Each material's crystal and surface energy, and an insulator's band edges, were calculated once beforehand, and aren't among this design's timed runs.", "check_against_measurements": {"summary": "This method failed its check. On 45 pairs that would react, changes in the work of adhesion were 1.3 J/m² from those of liquid drops, mostly read at second hand, where 0.45 was allowed and predicting none gives 0.94. Under half of the large changes had the right sign. The drops' works were divided by 0.78, for temperature. A real drop lies on the products of its reaction, while this film lies on the unreacted crystal. The angle was not scored, and the height and any barrier are unchecked.", "properties": {}}, "known_limit": "The work to part is the strained film's, while the metal's surface energy is the unstrained one. The contact angle, the cap on the work of adhesion and any interface energy therefore mix the two, and may be biased where the strain changes the film's area by over 5%, as it does in this cell. The size of that bias wasn't calculated.", "caution": "Some of these results are doubtful; see the notes after them.", "work_of_adhesion_J_per_m2": 2.06, "work_to_part_J_per_m2": 2.81, "work_to_part_before_sides_relax_J_per_m2": 4.03, "work_to_part_by_PET_MAD_J_per_m2": 2.59, "given_back_as_sides_relax_J_per_m2": {"film": 0.47, "ceramic": 0.75}, "contact_angle_degrees": 0, "metal_surface_energy_J_per_m2": 1.03, "ceramic_surface_energy_mean_of_both_faces_J_per_m2": 2.3, "first_layer_above_highest_ceramic_atom_angstrom": 1.87, "first_layer_to_nearest_ceramic_atom": {"Al–Mo": {"least_angstrom": 2.61, "mean_angstrom": 2.68, "film_atoms": 12, "film_atoms_near_the_least": 12, "near_means_within_angstrom": 0.35}, "Al–N": {"least_angstrom": 2.05, "mean_angstrom": 2.85, "film_atoms": 12, "film_atoms_near_the_least": 5, "near_means_within_angstrom": 0.35}}, "in_the_top_angstrom_of_a_cell_of_the_bare_face": "1 N and 2 Mo", "area_angstrom2": 90.2, "film_principal_strains": [0.0648, 0.0246], "angle_as_laid_between_film_shortest_in_plane_bond_and_face_shortest_repeat_degrees": 14.0, "k_mesh": [4, 2, 1], "crystals": ["Mo₂N is indexed in I41/amd, with a = 4.248 Å, c = 7.903 Å, as DFT relaxed it. It started from the Crystallography Open Database's entry 1541975, which PET-MAD relaxed first."], "structure_relaxed_by_PET_MAD": {"cell_angstrom": [[4.248, 4.248, 0.0], [-8.495, 12.743, 0.0], [0.0, 0.0, 30.141]], "elements": ["Mo", "Mo", "Mo", "Mo", "Mo", "N", "N", "N", "N", "N", "Mo", "Mo", "Mo", "Mo", "Mo", "Mo", "Mo", "Mo", "Mo", "Mo", "N", "N", "N", "N", "N", "Mo", "Mo", "Mo", "Mo", "Mo", "Mo", "Mo", "Mo", "Mo", "Mo", "N", "N", "N", "N", "N", "Mo", "Mo", "Mo", "Mo", "Mo", "Mo", "Mo", "Mo", "Mo", "Mo", "N", "N", "N", "N", "N", "Mo", "Mo", "Mo", "Mo", "Mo", "Mo", "Mo", "Mo", "Mo", "Mo", "N", "N", "N", "N", "N", "Mo", "Mo", "Mo", "Mo", "Mo", "Mo", "Mo", "Mo", "Mo", "Mo", "N", "N", "N", "N", "N", "Mo", "Mo", "Mo", "Mo", "Mo", "Al", "Al", "Al", "Al", "Al", "Al", "Al", "Al", "Al", "Al", "Al", "Al", "Al", "Al", "Al", "Al", "Al", "Al", "Al", "Al", "Al", "Al", "Al", "Al", "Al", "Al", "Al", "Al", "Al", "Al", "Al", "Al", "Al", "Al", "Al", "Al", "Al", "Al", "Al", "Al", "Al", "Al", "Al", "Al", "Al", "Al", "Al", "Al"], "positions_angstrom": [[-4.236, 8.496, 5.77], [-4.236, 12.744, 5.77], [-8.483, 12.744, 5.77], [0.012, 4.249, 5.77], [0.012, 8.496, 5.77], [-4.248, 10.618, 5.5], [-4.248, 14.866, 5.5], [-0.001, 2.123, 5.5], [-0.001, 6.371, 5.5], [-0.001, 10.618, 5.5], [-2.124, 10.621, 5.861], [-6.372, 10.621, 5.861], [2.124, 2.125, 5.861], [2.124, 6.373, 5.861], [-2.124, 6.373, 5.861], [-2.12, 8.494, 7.546], [-2.12, 12.741, 7.546], [-6.368, 12.741, 7.546], [2.127, 4.246, 7.546], [-2.12, 4.246, 7.546], [-4.248, 8.495, 7.765], [-4.248, 12.742, 7.765], [4.247, 4.247, 7.765], [-0.001, 4.247, 7.765], [-0.001, 8.495, 7.765], [-4.254, 10.619, 7.66], [-4.254, 14.867, 7.66], [-0.006, 2.124, 7.66], [-0.006, 6.371, 7.66], [-0.006, 10.619, 7.66], [-2.124, 10.619, 9.612], [-6.372, 10.619, 9.612], [2.124, 2.124, 9.612], [2.124, 6.372, 9.612], [-2.124, 6.372, 9.612], [-2.124, 8.496, 9.722], [-2.124, 12.743, 9.722], [-6.372, 12.743, 9.722], [2.124, 4.248, 9.722], [-2.124, 4.248, 9.722], [-4.248, 8.496, 9.832], [-4.248, 12.743, 9.832], [0.0, 0.0, 9.832], [-0.0, 4.248, 9.832], [-0.0, 8.496, 9.832], [-4.253, 10.624, 11.528], [-4.259, 14.837, 11.5], [-0.0, 2.131, 11.493], [0.01, 6.392, 11.498], [-4.244, 6.364, 11.507], [-2.13, 10.601, 11.715], [-6.394, 10.619, 11.72], [2.107, 2.112, 11.742], [2.128, 6.339, 11.744], [-2.117, 6.334, 11.712], [-2.131, 8.478, 11.788], [-2.123, 12.742, 11.788], [-6.326, 12.752, 11.788], [2.117, 4.233, 11.796], [-2.163, 4.211, 11.784], [-4.247, 8.482, 13.452], [-4.232, 12.743, 13.458], [4.237, 4.236, 13.792], [0.006, 4.231, 13.759], [-0.025, 8.475, 13.469], [-4.254, 10.607, 13.628], [-4.264, 14.871, 13.571], [-0.003, 2.097, 13.572], [0.012, 6.33, 13.564], [-4.254, 6.344, 13.585], [-2.127, 10.615, 13.848], [-6.35, 10.643, 13.856], [2.126, 2.176, 13.89], [2.117, 6.316, 13.891], [-2.146, 6.359, 13.838], [-2.142, 8.515, 15.62], [-2.11, 12.717, 15.639], [-6.312, 12.674, 15.644], [2.115, 4.247, 15.729], [-2.197, 4.33, 15.623], [-4.253, 8.51, 15.486], [-4.232, 12.734, 15.489], [-8.496, 12.758, 15.836], [-0.014, 4.231, 15.782], [-0.032, 8.512, 15.503], [-4.204, 10.601, 15.785], [-4.157, 14.88, 15.682], [-0.005, 2.123, 15.71], [-0.114, 6.389, 15.669], [-0.032, 10.65, 15.724], [0.009, 12.734, 17.592], [-0.102, 8.601, 17.577], [-6.582, 19.332, 17.282], [-4.296, 19.088, 18.478], [-3.698, 16.563, 17.852], [-4.144, 12.654, 17.549], [2.15, 14.871, 17.478], [1.976, 10.775, 17.465], [-4.717, 21.63, 17.721], [-2.075, 21.29, 18.446], [-1.912, 18.901, 17.361], [-1.989, 14.692, 17.424], [0.488, 14.53, 19.986], [1.074, 11.786, 20.041], [-6.767, 21.836, 19.972], [-4.001, 21.078, 20.226], [-2.81, 17.97, 20.197], [-2.287, 15.184, 20.051], [-1.654, 12.399, 19.981], [3.223, 13.877, 20.034], [-4.743, 23.876, 19.944], [-6.35, 19.145, 20.124], [-0.791, 20.012, 20.22], [-0.141, 17.29, 20.131], [0.997, 16.104, 22.338], [1.705, 13.272, 22.338], [2.413, 10.44, 22.338], [-3.251, 22.475, 22.338], [-2.543, 19.643, 22.338], [-1.835, 16.811, 22.338], [-1.127, 13.98, 22.338], [-0.419, 11.148, 22.338], [0.289, 8.316, 22.338], [-5.375, 20.351, 22.338], [-4.667, 17.519, 22.338], [-3.959, 14.688, 22.338], [0.053, 12.8, 24.641], [0.761, 9.968, 24.641], [-7.027, 19.879, 24.641], [-4.195, 19.171, 24.641], [-3.487, 16.339, 24.641], [-2.779, 13.508, 24.641], [2.177, 14.924, 24.641], [2.885, 12.092, 24.641], [-4.903, 22.003, 24.641], [-2.071, 21.295, 24.641], [-1.363, 18.463, 24.641], [-0.655, 15.632, 24.641]]}, "structure_relaxed_by_DFT": {"cell_angstrom": [[4.248, 4.248, 0.0], [-8.495, 12.743, 0.0], [0.0, 0.0, 30.141]], "elements": ["Mo", "Mo", "Mo", "Mo", "Mo", "N", "N", "N", "N", "N", "Mo", "Mo", "Mo", "Mo", "Mo", "Mo", "Mo", "Mo", "Mo", "Mo", "N", "N", "N", "N", "N", "Mo", "Mo", "Mo", "Mo", "Mo", "Mo", "Mo", "Mo", "Mo", "Mo", "N", "N", "N", "N", "N", "Mo", "Mo", "Mo", "Mo", "Mo", "Mo", "Mo", "Mo", "Mo", "Mo", "N", "N", "N", "N", "N", "Mo", "Mo", "Mo", "Mo", "Mo", "Mo", "Mo", "Mo", "Mo", "Mo", "N", "N", "N", "N", "N", "Mo", "Mo", "Mo", "Mo", "Mo", "Mo", "Mo", "Mo", "Mo", "Mo", "N", "N", "N", "N", "N", "Mo", "Mo", "Mo", "Mo", "Mo", "Al", "Al", "Al", "Al", "Al", "Al", "Al", "Al", "Al", "Al", "Al", "Al", "Al", "Al", "Al", "Al", "Al", "Al", "Al", "Al", "Al", "Al", "Al", "Al", "Al", "Al", "Al", "Al", "Al", "Al", "Al", "Al", "Al", "Al", "Al", "Al", "Al", "Al", "Al", "Al", "Al", "Al", "Al", "Al", "Al", "Al", "Al", "Al"], "positions_angstrom": [[-4.236, 8.496, 5.77], [-4.236, 12.744, 5.77], [-8.483, 12.744, 5.77], [0.012, 4.249, 5.77], [0.012, 8.496, 5.77], [-4.248, 10.618, 5.5], [-4.248, 14.866, 5.5], [-0.001, 2.123, 5.5], [-0.001, 6.371, 5.5], [-0.001, 10.618, 5.5], [-2.124, 10.621, 5.861], [-6.372, 10.621, 5.861], [2.124, 2.125, 5.861], [2.124, 6.373, 5.861], [-2.124, 6.373, 5.861], [-2.12, 8.494, 7.546], [-2.12, 12.741, 7.546], [-6.368, 12.741, 7.546], [2.127, 4.246, 7.546], [-2.12, 4.246, 7.546], [-4.248, 8.495, 7.765], [-4.248, 12.742, 7.765], [4.247, 4.247, 7.765], [-0.001, 4.247, 7.765], [-0.001, 8.495, 7.765], [-4.254, 10.619, 7.66], [-4.254, 14.867, 7.66], [-0.006, 2.124, 7.66], [-0.006, 6.371, 7.66], [-0.006, 10.619, 7.66], [-2.124, 10.619, 9.612], [-6.372, 10.619, 9.612], [2.124, 2.124, 9.612], [2.124, 6.372, 9.612], [-2.124, 6.372, 9.612], [-2.124, 8.496, 9.722], [-2.124, 12.743, 9.722], [-6.372, 12.743, 9.722], [2.124, 4.248, 9.722], [-2.124, 4.248, 9.722], [-4.248, 8.496, 9.832], [-4.248, 12.743, 9.832], [0.0, 0.0, 9.832], [0.0, 4.248, 9.832], [0.0, 8.496, 9.832], [-4.252, 10.636, 11.56], [-4.26, 14.846, 11.501], [0.0, 2.128, 11.496], [0.011, 6.386, 11.515], [-4.245, 6.357, 11.535], [-2.125, 10.63, 11.706], [-6.395, 10.652, 11.728], [2.112, 2.14, 11.738], [2.141, 6.363, 11.736], [-2.105, 6.358, 11.715], [-2.115, 8.498, 11.766], [-2.132, 12.766, 11.773], [-6.331, 12.764, 11.786], [2.114, 4.251, 11.803], [-2.159, 4.239, 11.786], [-4.246, 8.5, 13.425], [-4.217, 12.759, 13.482], [4.262, 4.232, 13.75], [-0.004, 4.259, 13.704], [-0.025, 8.5, 13.464], [-4.252, 10.623, 13.691], [-4.257, 14.878, 13.581], [0.001, 2.121, 13.555], [0.003, 6.375, 13.606], [-4.249, 6.379, 13.638], [-2.126, 10.64, 13.817], [-6.357, 10.644, 13.857], [2.114, 2.166, 13.87], [2.129, 6.357, 13.867], [-2.141, 6.375, 13.832], [-2.137, 8.529, 15.613], [-2.101, 12.735, 15.604], [-6.304, 12.717, 15.661], [2.121, 4.27, 15.62], [-2.185, 4.313, 15.62], [-4.241, 8.513, 15.426], [-4.226, 12.714, 15.492], [-8.508, 12.773, 15.802], [0.015, 4.248, 15.748], [-0.018, 8.553, 15.469], [-4.204, 10.584, 15.851], [-4.186, 14.877, 15.698], [-0.024, 2.134, 15.67], [-0.086, 6.43, 15.724], [-0.019, 10.665, 15.78], [0.01, 12.728, 17.597], [-0.142, 8.655, 17.58], [-6.707, 19.532, 17.569], [-4.25, 19.157, 18.342], [-3.741, 16.602, 17.799], [-4.022, 12.591, 17.559], [2.174, 14.871, 17.524], [1.996, 10.822, 17.51], [-4.708, 21.662, 17.699], [-2.117, 21.283, 18.271], [-1.709, 18.7, 17.717], [-2.006, 14.674, 17.456], [0.382, 14.574, 19.85], [1.107, 11.721, 20.013], [-6.732, 21.662, 19.91], [-3.912, 20.994, 20.19], [-3.008, 17.982, 20.173], [-2.396, 15.233, 20.04], [-1.742, 12.418, 19.886], [3.212, 13.852, 20.022], [-4.618, 23.762, 19.862], [-6.11, 18.878, 20.161], [-0.905, 20.102, 20.152], [-0.294, 17.359, 20.071], [0.92, 16.148, 22.257], [1.628, 13.316, 22.257], [2.336, 10.484, 22.257], [-3.328, 22.519, 22.257], [-2.62, 19.688, 22.257], [-1.912, 16.856, 22.257], [-1.204, 14.024, 22.257], [-0.496, 11.192, 22.257], [0.212, 8.36, 22.257], [-5.452, 20.396, 22.257], [-4.744, 17.564, 22.257], [-4.036, 14.732, 22.257], [-0.024, 12.844, 24.56], [0.684, 10.012, 24.56], [-7.104, 19.924, 24.56], [-4.272, 19.216, 24.56], [-3.564, 16.384, 24.56], [-2.856, 13.552, 24.56], [2.1, 14.968, 24.56], [2.808, 12.136, 24.56], [-4.98, 22.047, 24.56], [-2.148, 21.339, 24.56], [-1.44, 18.508, 24.56], [-0.732, 15.676, 24.56]]}, "work_of_adhesion_is_capped": "The calculated work to part is larger than the metal's own work of cohesion, so the work of adhesion is the latter. The work to part is the interface's, and a margin of under about 0.1 J/m² doesn't settle which would break first.", "notes_on_the_results": {"warnings": ["The first layer's atoms have moved sideways against one another by 0.8 Å in rms, so that layer has turned or rearranged under the rest of the film, and the results are for that structure. In PET-MAD this placing takes 2.59 J/m² to part, against a median of 2.45 for all 16.", "By PET-MAD's energies of known phases, these two would react, by 0.62 eV an atom. This is their contact before any new phase has grown."]}, "run_times": ["search of a film's placings with PET-MAD (138 atoms): 108 s on 16 vCPUs (AMD EPYC).", "r²SCAN+rVV10 relaxation of a slab, 6 runs (48 to 138 atoms): 33 to 864 s each on 16 vCPUs (AMD EPYC, Intel Xeon)."]}